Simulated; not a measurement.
{"formula": "Hf2SnSb3", "space_group": "P-4m2", "property": "relaxed structure and formation energy", "method": {"name": "r²SCAN", "program": "dft", "known_error": "On compounds other than oxides and halides in our tests, it missed measured formation enthalpies by 0.06 eV per atom and volumes by 1.6% on average. Its competing phases and elements may have used any of our builds. Put on one zero, their energies agreed within 0.13 meV per atom in nine of ten, but about one magnetic run in fifty ended in another state."}, "notes": ["A learned potential took the relaxation's first steps, and DFT finished it. No distortion of lower symmetry was looked for, except any that an order of spins or orbitals brings, so the crystal may be unstable against one.", "The values with spin–orbit coupling rest on a further run, with no atom moved. All the others leave it out.", "The hull is built from a list of measured and predicted phases of these elements, in the same method. Most of those were relaxed by a learned potential and then loosely by DFT, which in a few left the potential's cell as it was.", "In our tests the cohesive energies of 22 transition metals missed by 0.4 eV per atom on average, and a compound carries its elements' errors in proportion.", "The states at the Fermi level are averaged over about 0.1 eV.", "A label such as Sb1 counts that element's sites, in the structure's order.", "The formation energy is relative to hcp Hf, grey Sn and rhombohedral Sb.", "Our list of phases has no other structure of this formula, so none was compared.", "r²SCAN puts grey tin, the reference for Sn, about 0.1 eV per atom too far below white tin, the metal (against the real difference in Mehl et al., arXiv:2010.07168). So a metal's formation energy can be about 0.1 eV too high for each Sn atom, as our fit to measured intermetallics also finds, with a wide scatter. That changes its energy above the hull only where elemental Sn is a competing phase."], "values": {"formation_energy_eV_per_atom": -0.409, "energy_above_hull_meV_per_atom": 37, "cohesive_energy_eV_per_atom": 4.35, "band_gap_eV": 0.0, "states_at_fermi_level_per_eV_per_atom": 0.31, "unenhanced_sommerfeld_coefficient_mJ_per_K2_per_mol_of_atoms": 0.74, "density_g_per_cm3": 9.77, "volume_Å3_per_atom": 23.83, "magnetic_order": "none", "formation_energy_with_spin_orbit_eV_per_atom": -0.41, "band_gap_with_spin_orbit_eV": 0.0, "states_at_fermi_level_with_spin_orbit_per_eV_per_atom": 0.3, "dimensions_of_bonding": 3, "is_polar": false, "nearest_neighbours_Å": {"Sn–Sb": 2.87, "Hf–Sb": 3.02}, "neighbours": {"Hf": "7 Sb (1 at 3.02, 4 at 3.05 and 2 at 3.07 Å) and 2 Sn at 3.07 Å", "Sn": "4 Sb at 2.87 Å and 4 Hf at 3.07 Å", "Sb1": "4 Sn at 2.87 Å and 4 Hf at 3.07 Å", "Sb2": "5 Hf (1 at 3.02 and 4 at 3.05 Å) and 4 Sb at 3.49 Å"}, "lowest_mixture_of_other_formulas": [{"formula": "Hf5Sb9", "space_group": "P4/n", "share_of_atoms": 0.583, "formation_energy_eV_per_atom": -0.498, "structure_is_from": "the Materials Project"}, {"formula": "HfSb", "space_group": "Cmcm", "share_of_atoms": 0.25, "formation_energy_eV_per_atom": -0.624, "structure_is_from": "the Materials Project"}, {"formula": "Sn", "share_of_atoms": 0.167}], "energy_above_that_mixture_meV_per_atom": 37}, "structure": {"cell": {"a": 4.063, "c": 8.662}, "sites": [["Hf", "2g", 0, 0.5, 0.2661], ["Sn", "1a", 0, 0, 0], ["Sb", "1b", 0.5, 0.5, 0], ["Sb", "2g", 0, 0.5, 0.6143]], "relaxed_in": "r²SCAN", "before_relaxation": {"source": "a calculated one, made by putting other elements into a structure from the Materials Project or the Crystallography Open Database and relaxing it with the learned potential PET-OMat", "space_group": "P-4m2", "cell": {"a": 4.081, "c": 8.727}, "sites": [["Hf", "2g", 0, 0.5, 0.2666], ["Sn", "1a", 0, 0, 0], ["Sb", "1b", 0.5, 0.5, 0], ["Sb", "2g", 0, 0.5, 0.6155]]}}, "notes_on_the_results": {"notes": ["No lower state came from starting with parallel spins."]}, "run_times": {"relaxation_and_ground_state": ["r²SCAN single point, 5 runs (6 atoms): from 5 s (216 k-points, light settings) to 13 s (216 k-points, spin-polarised, light settings) on 4 vCPUs, summing to 47 s.", "r²SCAN relaxation (6 atoms, 294 k-points, 5 steps): 58 s on 4 vCPUs (AMD EPYC 7R43).", "r²SCAN single point with band energies (6 atoms, 294 k-points, bands at 160 k-points): 27 s on 4 vCPUs (Intel Xeon 6975P-C).", "r²SCAN single point with density of states (6 atoms, 128 k-points, 1,024-point k-mesh for the density of states): 16 s on 4 vCPUs (Intel Xeon 6975P-C).", "r²SCAN+SOC single point with density of states (6 atoms, 128 k-points, 1,024-point k-mesh for the density of states): 26 s on 16 vCPUs (Intel Xeon).", "Together these used 17 vCPU-minutes."]}}